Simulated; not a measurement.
{"formula": "Sr6Ag5In", "space_group": "Immm", "property": "Bader charges", "method": {"name": "r²SCAN, with Bader's analysis of the density", "program": "our DFT code", "known_error": "In our tests on over 100 crystals, our DFT code's and VASP's mean charges of an element differed by 0.01 e in the median, and by about 0.3 e at most, in perchlorates, where our DFT code's match a calculation with all the electrons."}, "notes": ["A Bader charge is not an oxidation state: in a salt it's usually smaller, and in an alloy it also counts how the atoms share the space.", "Our own script averages the atoms' charges, and gives any maximum of the density on a bond between two like atoms of a non-metal or metalloid to those atoms.", "Electrons between the atoms, as in an electride, count as an atom's unless the density has a maximum there."], "structure": {"cell": {"a": 5.543, "b": 7.872, "c": 16.684}, "sites": [["Sr", "4g", 0, 0.2459, 0], ["Sr", "8l", 0, 0.2511, 0.3318], ["Ag", "2b", 0, 0.5, 0.5], ["Ag", "4i", 0, 0, 0.1663], ["Ag", "4j", 0.5, 0, 0.3384], ["In", "2c", 0.5, 0.5, 0]], "relaxed_in": "r²SCAN", "starting_structure": "a calculated one from the Alexandria database"}, "values": {"mean_charges_e": {"Sr": 1.29, "Ag": -1.26, "In": -1.43}, "mean_basin_volumes_Å3": {"Sr": 21.6, "Ag": 38.2, "In": 43.1}}, "ground_state": {"method": "r²SCAN", "program": "our DFT code", "energy_above_hull_meV_per_atom": 58, "magnetic_order": "none"}, "run_times": {"this_property": ["Our DFT code, r²SCAN single point with Bader charges (12 atoms, 243 k-points): 12 s on 16 vCPUs (AMD EPYC)."]}}